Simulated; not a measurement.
{"subject": "A step of wet etching: the Ge–Si bond of Ge(OH)₃–SiH₃, attacked in water by HF₂⁻ with NH₄⁺, with 3 further water molecules", "context": "The cluster is a free molecule that stands for one site of SiGe, with no lattice to hold it. The etchant is met in buffered HF. Clusters and etchants are crossed systematically, so this needn't be a workable etch, and one step's rate isn't a film's etch rate.", "cluster_smiles": "[OH][Ge:1]([OH])([OH])[SiH3:2]", "etchant_smiles": "[F-:3].F.[NH4+]", "numbered_atoms": "1 is the centre, 2 leaves it, and 3 or an atom like it attacks. Protons on N, O, S and halogens are free to move, so the names are of the starting forms.", "total_charge": 0, "method": {"search": "A learned potential (OrbMol-v2), with a correction for the solvent that we fitted to DFT, searched at random for the complexes, intermediates and saddles, with protons passing directly or by way of the other molecules. It kept only paths on which the named etchant breaks the named bond, though a water may bind the centre too, and which leave the cluster's other bonds whole. So an attack by another of the molecules, on another bond or on a capping group may be faster. Most of that search ran on a quicker network that we taught to copy the potential, which then refined the lowest. All structures are closed shells, so no path by way of radicals, or of the solid's own electrons and holes, was searched.", "structures_and_vibrations": "B3LYP-D4 in PySCF, in a C-PCM continuum of water with SMD's radii (but at least 2 Å for metals), then converged the lowest candidates, followed each saddle downhill to both its ends by relaxations in short steps, and gave the vibrations, by differences of its forces. Its basis is def2-SVP on H to F, and def2-TZVP on heavier atoms without the main groups' f functions, with diffuse functions on N, chalcogens and halogens. Every structure, vibration and energy here is from DFT or beyond. ", "energies": "Final energies are single points by PySCF, in the def2-TZVPD basis with density fitting, in SMD's continuum of water at 25 °C, with SMD18's radii for Br and I and at least 2 Å for each metal. Elements past Kr have def2's scalar-relativistic core potentials, and there is no other relativity, no spin–orbit coupling and no counterpoise correction. The second continuum is C-PCM, with 1.2 times the van der Waals radii (1.32 Å for H, and at least 2.4 Å for metals) and no surface tensions. The values in a vacuum are on the same structures. There most ions with two or more negative charges don't bind their last electrons, which only the basis holds in. CCSD(T) is a composite estimate of its basis limit in a vacuum, with ωB97M-V's solvation energy added: Hartree–Fock in quadruple zeta, MP2's correlation extrapolated from triple and quadruple zeta (both by PySCF), and Psi4's DLPNO-CCSD(T) less its local MP2 in triple zeta, with its normal cut-offs, but for a tight one on pairs and looser ones on triples. The bases are jun-cc-pV(n+d)Z for H, B to F and Al to Cl, cc-pwCVnZ for the d block, and aug-cc-pwCVnZ less its highest diffuse shell for the heavier p block, with core potentials from Cu on. The d block's outer cores and the heavier p block's d shells are correlated, and other cores are frozen. On 14 small reactions of ours, the local approximation was 0.014 eV (0.6% of their mean size) from canonical CCSD(T) on average, and at most 0.04 eV (3%), and bound every complex a little too weakly.", "charges_and_bond_orders": "Charges, Wiberg's bond orders (both in intrinsic atomic orbitals) and frontier levels are ωB97M-V's in SMD. Atoms are numbered by their lines in that point's own structure, and angles are in degrees.", "free_energies": "A free energy adds to each method's energy the zero-point and thermal terms of a rigid rotor and harmonic oscillator, with Grimme's free-rotor entropy for soft modes, at 1 mol/L. Each state is the lowest arrangement that was found for it, with no symmetry number or entropy of conformers, so values are for one bond. Changes of conformer and of hydrogen bonds, the moves of protons away from an intermediate's centre or within the reactants' and products' complexes, and a metal's uptake of water are all taken to be fast.", "barriers_and_rates": "The barrier is the largest rise in free energy along the path, from the separate reactants, their complex, or any intermediate that is reached before that rise's top. B3LYP-D4, with estimated thermal terms, judges which minima off the path are so reached. But where such a minimum seemed deep enough to raise the barrier, and its way in lay within about 30 kJ/mol of that top, ωB97M-V at 25 °C settles it for all methods. Every method's barrier is along the path that is lowest by ωB97M-V, which needn't be its own lowest. Rates are Eyring's, with no tunnelling or recrossing. The continuum is that of pure water at 25 °C at every temperature, which is a rough stand-in for a hot or concentrated bath, and its own entropy is counted in the energy. Bringing molecules together costs a gas's entropy here, so a barrier from the separate reactants probably grows too fast with temperature, by roughly 15 kJ/mol in 100 K, and these rates give no reliable activation energy."}, "known_errors": "These calculations missed their check against measurements, in every method. On 31 measured rates of molecules in water, ωB97M-V's barriers are 13 kJ/mol (17%) off on average, which is over a hundredfold in rate. It orders 49 of 53 clearly different pairs of molecules' rates rightly, but its differences are about as far off as the measured ones are large. Against 19 etch rates of Si, Ge and their compounds, each taken as one site's barrier, it's 27 kJ/mol (30%) off, and orders only 16 of 21 clear pairs rightly, so it doesn't predict selectivities. Its 22 activation energies are 30 kJ/mol (51%) too low on average. No molecule tested an oxidation, fluoride's attack on Si, or any bond of Si or Ge but Si–O, and nothing tested HfO₂, ZrO₂, a low-k film or any III–V compound but AlN. For bonds of Ge, ωB97M-V rightly makes SiGe slower than Si in TMAH, but with a barrier 40 kJ/mol (46%) too high. That of Ge in H₂O₂ is 57 (83%) too high, which wrongly makes it slower than Si there, though it really etches far faster. In our own tests, three new searches in place of the one, with an earlier and less thorough way of following them up, moved 102 barriers by 4 kJ/mol (6%) on average, 13 of them by over 10, and by at most 26. Converging and vibrating the structures again in a triple-zeta basis on every atom moved 21 smaller cases' barriers by 1.2 kJ/mol (1.4%) on average, and by at most 4. The forces leave out the grid's response. Adding it, on a finer grid, moved 34 structures' free energies by 0.3 kJ/mol on average (0.4% of a typical barrier), and by at most 3.", "separate_reactants": {"about": "The zero of every level is the cluster alone at 1 mol/L, and the etchant together with its waters at 1 mol/L, each in the continuum. That leaves out the coming together of HF₂⁻ and NH₄⁺ from a dilute bath, whose free energy is +11 kJ/mol by ωB97M-V at 1 mol/L, from three waters round each.", "cluster": {"centre": "Ge2", "centre's_charge": 1.35, "centre's_neighbours": [{"atoms": "Ge2–Si5", "group": "SiH₃, which leaves", "length_ang": 2.4, "bond_order": 0.9, "charge": 0.41}, {"atoms": "Ge2–O1", "group": "OH", "length_ang": 1.802, "bond_order": 0.75, "charge": -0.89, "hydrogen_bonds_accepted": 0, "angle_from_the_leaving_atom": 115}, {"atoms": "Ge2–O3", "group": "OH", "length_ang": 1.795, "bond_order": 0.76, "charge": -0.88, "hydrogen_bonds_accepted": 0, "angle_from_the_leaving_atom": 117}, {"atoms": "Ge2–O4", "group": "OH", "length_ang": 1.808, "bond_order": 0.73, "charge": -0.89, "hydrogen_bonds_accepted": 0, "angle_from_the_leaving_atom": 114}], "highest_filled_eV": -10.209, "lowest_empty_eV": 0.716}, "etchant_with_its_waters": {"molecules": "HF₂⁻ + NH₄⁺ + 3 H₂O", "highest_filled_eV": -11.541}}, "mechanism": "associative: the centre takes a new group, and the bond breaks afterwards", "lowest_path_found": [{"point": "the reactants' complex", "molecules": "GeSiH₆O₃ + HF₂⁻ + NH₄⁺ + 3 H₂O", "free_energy_at_25_C_kJ_per_mol": {"ωB97M-V": 10.9, "PBE0-D3(BJ)": 7.1, "r²SCAN-D4": 5.7, "LC-ωPBE-D3(BJ)": 12.7, "ωB97M-V in C-PCM": 7.2}, "energy_without_thermal_terms_by_ωB97M-V_kJ_per_mol": -51.3, "centre": "Ge2", "centre's_charge": 1.31, "centre's_neighbours": [{"atoms": "Ge2–Si5", "group": "SiH₃, which leaves", "length_ang": 2.389, "bond_order": 0.93, "charge": 0.43}, {"atoms": "Ge2–O1", "group": "OH", "length_ang": 1.798, "bond_order": 0.78, "charge": -0.9, "hydrogen_bonds_accepted": 0, "angle_from_the_leaving_atom": 111}, {"atoms": "Ge2–O3", "group": "OH", "length_ang": 1.796, "bond_order": 0.78, "charge": -0.9, "hydrogen_bonds_accepted": 0, "angle_from_the_leaving_atom": 111}, {"atoms": "Ge2–O4", "group": "OH", "length_ang": 1.81, "bond_order": 0.72, "charge": -0.88, "hydrogen_bonds_accepted": 1, "angle_from_the_leaving_atom": 114}]}, {"point": "saddle 1", "what": "Between the two ends of its descents, Ge2–F7 forms.", "unstable_mode_per_cm": "37i", "that_mode_mostly_changes": ["Ge2–F7"], "free_energy_at_25_C_kJ_per_mol": {"ωB97M-V": 39.9, "PBE0-D3(BJ)": 44.1, "r²SCAN-D4": 34.5, "LC-ωPBE-D3(BJ)": 45.5, "ωB97M-V in C-PCM": 34.9}, "energy_without_thermal_terms_by_ωB97M-V_kJ_per_mol": -22.8, "centre": "Ge2", "centre's_charge": 1.31, "centre's_neighbours": [{"atoms": "Ge2–Si5", "group": "SiH₃, which leaves", "length_ang": 2.379, "bond_order": 0.91, "charge": 0.45}, {"atoms": "Ge2–O1", "group": "OH", "length_ang": 1.838, "bond_order": 0.68, "charge": -0.92, "hydrogen_bonds_accepted": 0, "angle_from_the_leaving_atom": 111}, {"atoms": "Ge2–O3", "group": "OH", "length_ang": 1.799, "bond_order": 0.75, "charge": -0.85, "hydrogen_bonds_accepted": 1, "angle_from_the_leaving_atom": 123}, {"atoms": "Ge2–O4", "group": "OH", "length_ang": 1.841, "bond_order": 0.66, "charge": -0.79, "hydrogen_bonds_accepted": 1, "angle_from_the_leaving_atom": 118}, {"atoms": "Ge2–F7", "group": "F", "length_ang": 2.344, "bond_order": 0.18, "charge": -0.66, "hydrogen_bonds_accepted": 2, "angle_from_the_leaving_atom": 73}]}, {"point": "intermediate 1", "what": "an adduct", "molecules": "GeSiH₆O₃F⁻ + HF + NH₄⁺ + 3 H₂O", "free_energy_at_25_C_kJ_per_mol": {"ωB97M-V": 32.6, "PBE0-D3(BJ)": 31.8, "r²SCAN-D4": 20.9, "LC-ωPBE-D3(BJ)": 36.4, "ωB97M-V in C-PCM": 24.7}, "energy_without_thermal_terms_by_ωB97M-V_kJ_per_mol": -34.4, "centre": "Ge2", "centre's_charge": 1.33, "centre's_neighbours": [{"atoms": "Ge2–Si5", "group": "SiH₃, which leaves", "length_ang": 2.39, "bond_order": 0.91, "charge": 0.41}, {"atoms": "Ge2–O1", "group": "OH", "length_ang": 1.895, "bond_order": 0.58, "charge": -0.88, "hydrogen_bonds_accepted": 1, "angle_from_the_leaving_atom": 103}, {"atoms": "Ge2–O3", "group": "OH", "length_ang": 1.833, "bond_order": 0.68, "charge": -0.84, "hydrogen_bonds_accepted": 1, "angle_from_the_leaving_atom": 122}, {"atoms": "Ge2–O4", "group": "OH", "length_ang": 1.828, "bond_order": 0.7, "charge": -0.85, "hydrogen_bonds_accepted": 1, "angle_from_the_leaving_atom": 122}, {"atoms": "Ge2–F6", "group": "F", "length_ang": 2.026, "bond_order": 0.34, "charge": -0.65, "hydrogen_bonds_accepted": 1, "angle_from_the_leaving_atom": 84}]}, {"point": "saddle 2", "what": "Between the two ends of its descents, Ge2–Si5 breaks, H13 moves from O3 to Si5 and H18 moves from O9 to O3.", "unstable_mode_per_cm": "75i", "that_mode_mostly_changes": ["Ge2–Si5", "Si5–H13"], "free_energy_at_25_C_kJ_per_mol": {"ωB97M-V": 162.2, "PBE0-D3(BJ)": 155.1, "r²SCAN-D4": 147.9, "LC-ωPBE-D3(BJ)": 175.9, "ωB97M-V in C-PCM": 166.7}, "energy_without_thermal_terms_by_ωB97M-V_kJ_per_mol": 99.2, "centre": "Ge2", "centre's_charge": 1.8, "centre's_neighbours": [{"atoms": "Ge2–Si5", "group": "SiH₃, which leaves", "length_ang": 3.638, "bond_order": 0.08, "charge": -0.25}, {"atoms": "Ge2–O1", "group": "OH", "length_ang": 1.759, "bond_order": 0.81, "charge": -0.86, "hydrogen_bonds_accepted": 1, "angle_from_the_leaving_atom": 89}, {"atoms": "Ge2–O3", "group": "OH", "length_ang": 1.778, "bond_order": 0.76, "charge": -0.84, "hydrogen_bonds_accepted": 1, "angle_from_the_leaving_atom": 63}, {"atoms": "Ge2–O4", "group": "OH", "length_ang": 1.769, "bond_order": 0.8, "charge": -0.85, "hydrogen_bonds_accepted": 0, "angle_from_the_leaving_atom": 84}, {"atoms": "Ge2–F7", "group": "F", "length_ang": 1.774, "bond_order": 0.6, "charge": -0.56, "hydrogen_bonds_accepted": 1, "angle_from_the_leaving_atom": 165}], "other_changing_bonds": [{"atoms": "Si5–H13", "length_ang": 2.287, "bond_order": 0.18}]}, {"point": "the products' complex", "molecules": "GeH₃O₃F + SiH₄ + F⁻ + NH₄⁺ + 3 H₂O", "free_energy_at_25_C_kJ_per_mol": {"ωB97M-V": 6.8, "PBE0-D3(BJ)": 18.5, "r²SCAN-D4": 4.2, "LC-ωPBE-D3(BJ)": 13.4, "ωB97M-V in C-PCM": 1.4}, "energy_without_thermal_terms_by_ωB97M-V_kJ_per_mol": -49.8, "centre": "Ge2", "centre's_charge": 1.83, "centre's_neighbours": [{"atoms": "Ge2–Si5", "group": "SiH₄, which leaves", "length_ang": 4.282, "bond_order": 0, "charge": 0.57}, {"atoms": "Ge2–O1", "group": "OH", "length_ang": 1.755, "bond_order": 0.83, "charge": -0.9, "hydrogen_bonds_accepted": 0}, {"atoms": "Ge2–O3", "group": "OH", "length_ang": 1.773, "bond_order": 0.76, "charge": -0.84, "hydrogen_bonds_accepted": 1}, {"atoms": "Ge2–O4", "group": "OH", "length_ang": 1.762, "bond_order": 0.81, "charge": -0.89, "hydrogen_bonds_accepted": 0}, {"atoms": "Ge2–F6", "group": "F", "length_ang": 1.756, "bond_order": 0.63, "charge": -0.57, "hydrogen_bonds_accepted": 0}]}], "barrier": {"at_25_C_kJ_per_mol": {"ωB97M-V": 162.2, "PBE0-D3(BJ)": 155.1, "r²SCAN-D4": 147.9, "LC-ωPBE-D3(BJ)": 175.9, "ωB97M-V in C-PCM": 166.7}, "range_over_the_methods_kJ_per_mol": 28.0, "that_range_as_percent_of_ωB97M-V's_barrier": 17, "by_ωB97M-V_it_runs": "from the separate reactants to saddle 2", "its_parts_by_ωB97M-V_kJ_per_mol": {"energy_in_a_vacuum": 96.3, "the_continuum": 2.9, "zero_point_energy": 6.1, "thermal_enthalpy": -3.9, "minus_T_times_entropy": 60.8}, "the_same_rise_by_the_structures'_B3LYP-D4_kJ_per_mol": 176.6}, "rates": [{"celsius": 25, "barrier_by_ωB97M-V_kJ_per_mol": 162.2, "log10_of_the_rate_per_second_with_1_mol_per_L_of_etchant_with_its_parts_together": {"ωB97M-V": -15.6, "PBE0-D3(BJ)": -14.4, "r²SCAN-D4": -13.1, "LC-ωPBE-D3(BJ)": -18.0, "ωB97M-V in C-PCM": -16.4}}, {"celsius": 80, "barrier_by_ωB97M-V_kJ_per_mol": 173.5, "log10_of_the_rate_per_second_with_1_mol_per_L_of_etchant_with_its_parts_together": {"ωB97M-V": -12.8, "PBE0-D3(BJ)": -11.7, "r²SCAN-D4": -10.7, "LC-ωPBE-D3(BJ)": -14.8, "ωB97M-V in C-PCM": -13.5}}], "another_path": {"mechanism": "associative: the centre takes a new group, and the bond breaks afterwards", "points": ["the reactants' complex", "saddle 1", "intermediate 1", {"point": "saddle 3", "what": "Between the two ends of its descents, Ge2–Si5 breaks.", "unstable_mode_per_cm": "131i", "that_mode_mostly_changes": ["Ge2–Si5"], "free_energy_at_25_C_kJ_per_mol": {"ωB97M-V": 166.4, "PBE0-D3(BJ)": 160.2, "r²SCAN-D4": 153.6, "LC-ωPBE-D3(BJ)": 180.7, "ωB97M-V in C-PCM": 169.7}, "energy_without_thermal_terms_by_ωB97M-V_kJ_per_mol": 101.0, "centre": "Ge2", "centre's_charge": 1.78, "centre's_neighbours": [{"atoms": "Ge2–Si5", "group": "SiH₃, which leaves", "length_ang": 3.41, "bond_order": 0.14, "charge": -0.25}, {"atoms": "Ge2–O1", "group": "OH", "length_ang": 1.763, "bond_order": 0.81, "charge": -0.86, "hydrogen_bonds_accepted": 1, "angle_from_the_leaving_atom": 175}, {"atoms": "Ge2–O3", "group": "OH", "length_ang": 1.789, "bond_order": 0.74, "charge": -0.82, "hydrogen_bonds_accepted": 1, "angle_from_the_leaving_atom": 75}, {"atoms": "Ge2–O4", "group": "OH", "length_ang": 1.778, "bond_order": 0.78, "charge": -0.84, "hydrogen_bonds_accepted": 1, "angle_from_the_leaving_atom": 71}, {"atoms": "Ge2–F7", "group": "F", "length_ang": 1.768, "bond_order": 0.62, "charge": -0.57, "hydrogen_bonds_accepted": 0, "angle_from_the_leaving_atom": 80}]}, {"point": "intermediate 2", "what": "an intermediate with the bond broken and a new group on the centre", "molecules": "GeH₃O₃F + SiH₃⁻ + HF + NH₄⁺ + 3 H₂O", "free_energy_at_25_C_kJ_per_mol": {"ωB97M-V": 151.9, "PBE0-D3(BJ)": 143.3, "r²SCAN-D4": 140.1, "LC-ωPBE-D3(BJ)": 164.0, "ωB97M-V in C-PCM": 150.5}, "energy_without_thermal_terms_by_ωB97M-V_kJ_per_mol": 96.3, "centre": "Ge2", "centre's_charge": 1.83, "centre's_neighbours": [{"atoms": "Ge2–Si5", "group": "SiH₃, which leaves", "length_ang": 4.188, "bond_order": 0, "charge": -0.21}, {"atoms": "Ge2–O1", "group": "OH", "length_ang": 1.758, "bond_order": 0.82, "charge": -0.88, "hydrogen_bonds_accepted": 0, "angle_from_the_leaving_atom": 80}, {"atoms": "Ge2–O3", "group": "OH", "length_ang": 1.752, "bond_order": 0.83, "charge": -0.86, "hydrogen_bonds_accepted": 1, "angle_from_the_leaving_atom": 44}, {"atoms": "Ge2–O4", "group": "OH", "length_ang": 1.78, "bond_order": 0.76, "charge": -0.84, "hydrogen_bonds_accepted": 1, "angle_from_the_leaving_atom": 147}, {"atoms": "Ge2–F6", "group": "F", "length_ang": 1.765, "bond_order": 0.62, "charge": -0.57, "hydrogen_bonds_accepted": 0, "angle_from_the_leaving_atom": 98}]}, {"point": "saddle 4", "what": "Between the two ends of its descents, H12 moves from O1 to Si5, H18 moves from F7 to O9 and H24 moves from O9 to O1.", "unstable_mode_per_cm": "628i", "that_mode_mostly_changes": ["Si5–H12", "O1–H12"], "free_energy_at_25_C_kJ_per_mol": {"ωB97M-V": 151.6, "PBE0-D3(BJ)": 140.5, "r²SCAN-D4": 134.0, "LC-ωPBE-D3(BJ)": 160.9, "ωB97M-V in C-PCM": 149.2}, "energy_without_thermal_terms_by_ωB97M-V_kJ_per_mol": 102.4, "note": "By ωB97M-V, with the thermal terms, it lies under a neighbouring minimum, and so is no barrier from that side.", "centre": "Ge2", "centre's_charge": 1.82, "centre's_neighbours": [{"atoms": "Ge2–Si5", "group": "SiH₃, which leaves", "length_ang": 4.101, "bond_order": 0, "charge": -0.1}, {"atoms": "Ge2–O1", "group": "OH", "length_ang": 1.742, "bond_order": 0.87, "charge": -0.89, "hydrogen_bonds_accepted": 1, "angle_from_the_leaving_atom": 44}, {"atoms": "Ge2–O3", "group": "OH", "length_ang": 1.763, "bond_order": 0.8, "charge": -0.89, "hydrogen_bonds_accepted": 0, "angle_from_the_leaving_atom": 82}, {"atoms": "Ge2–O4", "group": "OH", "length_ang": 1.785, "bond_order": 0.75, "charge": -0.84, "hydrogen_bonds_accepted": 1, "angle_from_the_leaving_atom": 150}, {"atoms": "Ge2–F6", "group": "F", "length_ang": 1.768, "bond_order": 0.62, "charge": -0.58, "hydrogen_bonds_accepted": 0, "angle_from_the_leaving_atom": 95}], "other_changing_bonds": [{"atoms": "O1–H12", "length_ang": 1.144, "bond_order": 0.48}, {"atoms": "Si5–H12", "length_ang": 1.946, "bond_order": 0.43}, {"atoms": "F7–H18", "length_ang": 1.072, "bond_order": 0.48}, {"atoms": "O9–H18", "length_ang": 1.297, "bond_order": 0.35}]}, "the products' complex"], "barrier_at_25_C_kJ_per_mol": {"ωB97M-V": 166.4, "PBE0-D3(BJ)": 160.2, "r²SCAN-D4": 153.6, "LC-ωPBE-D3(BJ)": 180.7, "ωB97M-V in C-PCM": 169.7}}, "a_third_path": {"mechanism": "associative: the centre takes a new group, and the bond breaks afterwards", "points": ["the reactants' complex", {"point": "saddle 5", "what": "Between the two ends of its descents, Ge2–F6 forms and H18 moves from F7 to O3.", "unstable_mode_per_cm": "87i", "that_mode_mostly_changes": ["O3–H18", "F7–H18"], "free_energy_at_25_C_kJ_per_mol": {"ωB97M-V": 35.9, "PBE0-D3(BJ)": 42.4, "r²SCAN-D4": 29.3, "LC-ωPBE-D3(BJ)": 42.5, "ωB97M-V in C-PCM": 36.9}, "energy_without_thermal_terms_by_ωB97M-V_kJ_per_mol": -20.6, "centre": "Ge2", "centre's_charge": 1.32, "centre's_neighbours": [{"atoms": "Ge2–Si5", "group": "SiH₃, which leaves", "length_ang": 2.377, "bond_order": 0.92, "charge": 0.45}, {"atoms": "Ge2–O1", "group": "OH", "length_ang": 1.793, "bond_order": 0.78, "charge": -0.9, "hydrogen_bonds_accepted": 0, "angle_from_the_leaving_atom": 126}, {"atoms": "Ge2–O3", "group": "OH₂", "length_ang": 1.863, "bond_order": 0.61, "charge": -0.76, "hydrogen_bonds_accepted": 0, "angle_from_the_leaving_atom": 119}, {"atoms": "Ge2–O4", "group": "OH", "length_ang": 1.846, "bond_order": 0.68, "charge": -0.92, "hydrogen_bonds_accepted": 0, "angle_from_the_leaving_atom": 101}, {"atoms": "Ge2–F6", "group": "F", "length_ang": 2.244, "bond_order": 0.21, "charge": -0.65, "hydrogen_bonds_accepted": 2, "angle_from_the_leaving_atom": 75}], "other_changing_bonds": [{"atoms": "O3–H18", "length_ang": 1.21, "bond_order": 0.42}, {"atoms": "F7–H18", "length_ang": 1.14, "bond_order": 0.41}], "other_imaginary_modes_counted_as_real_per_cm": ["151i"]}, {"point": "intermediate 3", "what": "an adduct", "molecules": "GeSiH₇O₃F + F⁻ + NH₄⁺ + 3 H₂O", "free_energy_at_25_C_kJ_per_mol": {"ωB97M-V": 21.6, "PBE0-D3(BJ)": 24.8, "r²SCAN-D4": 15.6, "LC-ωPBE-D3(BJ)": 28.2, "ωB97M-V in C-PCM": 13.0}, "energy_without_thermal_terms_by_ωB97M-V_kJ_per_mol": -55.6, "centre": "Ge2", "centre's_charge": 1.35, "centre's_neighbours": [{"atoms": "Ge2–Si5", "group": "SiH₃, which leaves", "length_ang": 2.387, "bond_order": 0.91, "charge": 0.43}, {"atoms": "Ge2–O1", "group": "OH", "length_ang": 1.818, "bond_order": 0.71, "charge": -0.85, "hydrogen_bonds_accepted": 1, "angle_from_the_leaving_atom": 122}, {"atoms": "Ge2–O3", "group": "OH₂", "length_ang": 2.093, "bond_order": 0.35, "charge": -0.73, "hydrogen_bonds_accepted": 0, "angle_from_the_leaving_atom": 87}, {"atoms": "Ge2–O4", "group": "OH", "length_ang": 1.82, "bond_order": 0.71, "charge": -0.84, "hydrogen_bonds_accepted": 1, "angle_from_the_leaving_atom": 123}, {"atoms": "Ge2–F7", "group": "F", "length_ang": 1.882, "bond_order": 0.48, "charge": -0.66, "hydrogen_bonds_accepted": 0, "angle_from_the_leaving_atom": 98}]}, {"point": "saddle 6", "what": "Between the two ends of its descents, Ge2–Si5 breaks and H18 moves from O3 to O9.", "unstable_mode_per_cm": "132i", "that_mode_mostly_changes": ["Ge2–Si5"], "free_energy_at_25_C_kJ_per_mol": {"ωB97M-V": 167.0, "PBE0-D3(BJ)": 160.7, "r²SCAN-D4": 154.0, "LC-ωPBE-D3(BJ)": 181.1, "ωB97M-V in C-PCM": 170.4}, "energy_without_thermal_terms_by_ωB97M-V_kJ_per_mol": 100.7, "centre": "Ge2", "centre's_charge": 1.78, "centre's_neighbours": [{"atoms": "Ge2–Si5", "group": "SiH₃, which leaves", "length_ang": 3.395, "bond_order": 0.14, "charge": -0.25}, {"atoms": "Ge2–O1", "group": "OH", "length_ang": 1.763, "bond_order": 0.81, "charge": -0.86, "hydrogen_bonds_accepted": 1, "angle_from_the_leaving_atom": 176}, {"atoms": "Ge2–O3", "group": "OH", "length_ang": 1.786, "bond_order": 0.75, "charge": -0.83, "hydrogen_bonds_accepted": 1, "angle_from_the_leaving_atom": 71}, {"atoms": "Ge2–O4", "group": "OH", "length_ang": 1.781, "bond_order": 0.76, "charge": -0.82, "hydrogen_bonds_accepted": 1, "angle_from_the_leaving_atom": 76}, {"atoms": "Ge2–F7", "group": "F", "length_ang": 1.769, "bond_order": 0.62, "charge": -0.57, "hydrogen_bonds_accepted": 0, "angle_from_the_leaving_atom": 79}]}, "intermediate 2", "saddle 4", "the products' complex"], "barrier_at_25_C_kJ_per_mol": {"ωB97M-V": 167.0, "PBE0-D3(BJ)": 160.7, "r²SCAN-D4": 154.0, "LC-ωPBE-D3(BJ)": 181.1, "ωB97M-V in C-PCM": 170.4}}, "net_reaction": {"about": "That bond's reaction with the neutral reagent, between separate molecules in the continuum with no explicit water, each at 1 mol/L but for water, which is pure. Against eight measured equilibria, ωB97M-V's net reactions are 28 kJ/mol (109%) too favourable for the four in which HF replaces a borate's OH, and 6 (47%) off on average for the rest. Against the NBS tables (Wagman et al., J. Phys. Chem. Ref. Data 11, Suppl. 2, 1982), ωB97M-V in SMD hydrates a lone HF 14 kJ/mol (43%) too weakly, and a water 4 kJ/mol (16%) too strongly, which by itself makes the side with HF too high.", "smiles": "F + [OH][Ge]([OH])([OH])[SiH3] >> [OH][Ge]([OH])([OH])[F] + [SiH4]", "free_energy_at_25_C_kJ_per_mol": {"ωB97M-V": -53.8, "PBE0-D3(BJ)": -39.1, "r²SCAN-D4": -53.0, "LC-ωPBE-D3(BJ)": -48.1, "CCSD(T)": -46.5, "ωB97M-V in C-PCM": -54.9}, "energy_without_thermal_terms_by_ωB97M-V_kJ_per_mol": -44.2}, "other_saddles_or_held_points": {"about": "These are the structures' own B3LYP-D4 energies, with no thermal terms, above the reactants' complex. None is on the paths above.", "list": [{"between": ["an adduct", "an adduct"], "is_a_saddle": true, "energy_kJ_per_mol": 80.6, "changing_bonds_ang": ["O–H 1.16", "F–H 1.42", "O–H 1.27", "O–H 1.04"]}, {"between": ["the reactants' complex", "an adduct"], "is_a_saddle": false, "energy_kJ_per_mol": 93.2, "changing_bonds_ang": ["Ge–N 3.91"]}, {"between": ["the reactants' complex", "a side reaction's product"], "is_a_saddle": true, "energy_kJ_per_mol": 111.2, "changing_bonds_ang": ["Ge–O 2.00", "Ge–O 2.63", "O–H 1.02", "O–H 1.56"]}, {"between": ["the reactants' complex", "an adduct"], "is_a_saddle": false, "energy_kJ_per_mol": 113.2, "changing_bonds_ang": ["Ge–N 3.91"]}]}, "starts_in_the_search": 7669, "doubts": ["Some of these results are doubtful; see the notes after them."], "series": ["Ge–SiH₃, with OH or SiH₃ on the centre, in which what changes is the number of SiH₃ groups on the centre", "Ge–SiH₃, with H or OH on the centre, in which what changes is the number of OH groups on the centre", "Ge–SiH₃, with OH or F on the centre, in which what changes is the number of F groups on the centre", "M(OH)₃–M′H₃, in which what changes is the elements M and M′", "Ge(OH)₃–SiH₃ with each etchant"], "structures_ang": {"the separate cluster": ["O -1.385 -1.308 1.090", "Ge -0.523 0.125 0.419", "O -1.978 1.059 -0.066", "O 0.119 1.086 1.810", "Si 1.091 -0.348 -1.293", "H -0.780 -2.038 1.298", "H -1.753 1.912 -0.469", "H 1.022 0.824 2.055", "H 0.416 -1.147 -2.342", "H 2.199 -1.111 -0.672", "H 1.572 0.945 -1.831"], "the reactants' complex": ["O 1.485 -0.822 1.646", "Ge 1.807 0.680 0.710", "O 0.870 2.046 1.403", "O 1.096 0.450 -0.939", "Si 4.142 1.182 0.702", "F -1.543 -2.532 -0.296", "F -1.179 -1.445 1.680", "N -1.559 1.308 -1.172", "O -2.876 -1.030 -2.105", "O 0.745 -2.137 -1.693", "O -1.759 1.177 1.674", "H 0.530 -1.057 1.668", "H -0.078 1.806 1.543", "H 1.046 -0.506 -1.209", "H 4.592 1.383 2.099", "H 4.852 0.038 0.082", "H 4.343 2.414 -0.095", "H -1.375 -1.988 0.696", "H -1.841 1.436 -0.182", "H -2.112 0.524 -1.585", "H -0.544 1.051 -1.174", "H -1.714 2.171 -1.700", "H -3.827 -1.068 -1.924", "H -2.465 -1.634 -1.445", "H -0.067 -2.365 -1.187", "H 1.430 -2.732 -1.352", "H -1.644 0.202 1.764", "H -2.353 1.449 2.390"], "saddle 1": ["O 0.324 1.796 2.187", "Ge 0.153 0.272 1.175", "O 0.924 1.052 -0.251", "O -1.679 0.378 1.032", "Si 1.086 -1.602 2.304", "F -2.712 2.425 0.331", "F -0.121 -1.575 -0.242", "N -0.430 3.298 -1.089", "O -2.666 -1.853 -0.229", "O 1.650 -2.853 -1.612", "O 2.049 -0.258 -2.385", "H -0.067 1.684 3.066", "H 1.254 0.458 -0.970", "H -2.120 -0.405 0.614", "H 0.028 -2.618 2.501", "H 2.203 -2.133 1.491", "H 1.605 -1.169 3.627", "H -0.535 3.363 -2.107", "H 0.005 4.160 -0.739", "H -1.358 3.170 -0.646", "H 0.163 2.463 -0.834", "H 1.198 -3.401 -2.270", "H -1.678 -1.944 -0.313", "H -2.937 -2.545 0.393", "H 0.924 -2.442 -1.064", "H -2.274 1.539 0.639", "H 2.991 -0.030 -2.396", "H 2.019 -1.231 -2.212"], "intermediate 1": ["O -1.276 -2.121 -0.562", "Ge 0.360 -1.164 -0.574", "O -0.529 0.353 -1.094", "O 0.553 -1.295 1.239", "Si 1.706 -2.421 -2.098", "F 1.973 0.059 -0.474", "F 0.473 3.537 1.401", "N 2.012 2.701 -0.738", "O -3.352 -1.307 0.957", "O -1.226 1.986 0.912", "O -1.513 -0.053 2.591", "H -1.137 -3.075 -0.456", "H -1.409 0.102 -1.422", "H 1.385 -0.863 1.491", "H 1.988 -1.565 -3.277", "H 1.007 -3.654 -2.537", "H 2.979 -2.784 -1.428", "H -0.330 2.802 1.201", "H 1.548 2.983 -1.608", "H 2.975 3.051 -0.747", "H 2.008 1.648 -0.660", "H 1.497 3.107 0.074", "H -2.610 -1.648 0.384", "H -3.787 -2.099 1.306", "H -0.932 1.441 0.128", "H -1.354 1.302 1.637", "H -2.274 -0.493 2.141", "H -0.735 -0.530 2.211"], "saddle 2": ["O 0.506 1.625 0.072", "Ge 0.155 0.810 1.591", "O -0.817 -0.677 1.509", "O -0.162 1.900 2.948", "Si -3.393 1.223 0.901", "F 0.009 -1.308 -2.387", "F 1.743 0.196 2.087", "N 2.292 0.036 -1.613", "O 0.154 -2.379 -0.277", "O -1.125 1.060 -1.923", "O 2.656 -1.939 0.480", "H -0.170 1.440 -0.654", "H -1.751 -0.306 1.342", "H -1.065 2.260 2.914", "H -3.660 1.350 -0.597", "H -4.776 0.761 1.326", "H -3.526 2.694 1.260", "H -0.307 -1.778 0.384", "H 1.515 -0.444 -2.115", "H 1.872 0.770 -1.013", "H 2.963 0.443 -2.271", "H 2.755 -0.657 -1.001", "H 1.121 -2.336 -0.010", "H 2.537 -1.321 1.226", "H -2.025 0.965 -1.563", "H -0.819 0.144 -2.137", "H 0.066 -1.898 -1.277", "H 3.252 -2.636 0.797"], "the products' complex": ["O 1.227 2.072 -0.629", "Ge 0.309 0.859 -1.505", "O -0.256 -0.481 -0.493", "O -0.948 1.505 -2.557", "Si -0.608 -3.267 -2.188", "F 1.448 0.127 -2.623", "F 0.459 2.223 1.801", "N 2.183 0.400 2.617", "O -2.968 2.057 -0.840", "O -1.696 0.909 1.327", "O 1.614 -1.841 0.993", "H -1.361 -3.382 -0.916", "H -2.114 0.563 2.130", "H -1.738 1.760 -2.001", "H 0.834 -3.068 -1.912", "H -1.134 -2.142 -2.995", "H -0.777 -4.528 -2.957", "H -0.857 -0.130 0.220", "H 2.063 0.167 3.608", "H 3.138 0.745 2.475", "H 1.486 1.150 2.332", "H 2.034 -0.458 2.035", "H -3.077 3.006 -0.676", "H -2.588 1.693 -0.004", "H 0.928 2.156 0.334", "H -0.902 1.448 1.618", "H 2.337 -2.130 0.416", "H 0.962 -1.412 0.389"], "saddle 3": ["O -0.783 1.280 -1.390", "Ge -0.797 1.360 0.371", "O -1.449 -0.215 0.914", "O 0.867 1.822 0.789", "Si -0.511 1.431 3.768", "F -0.109 -2.395 -2.182", "F -1.972 2.624 0.756", "N 1.439 -0.122 -2.525", "O 0.319 -2.099 0.123", "O -2.166 -0.707 -2.503", "O 2.391 -0.455 0.184", "H -1.397 0.582 -1.763", "H -1.538 -0.228 1.888", "H 0.817 1.874 1.787", "H -1.297 2.479 4.535", "H -1.532 0.294 3.855", "H 0.410 0.956 4.879", "H -0.401 -1.497 0.463", "H 2.137 -0.215 -1.770", "H 0.729 0.574 -2.218", "H 0.952 -1.035 -2.631", "H 1.884 0.165 -3.401", "H 1.161 -1.549 0.191", "H 3.149 -0.619 0.765", "H -2.923 -1.018 -1.985", "H -1.479 -1.411 -2.409", "H 0.111 -2.269 -0.976", "H 1.989 0.393 0.485"], "intermediate 2": ["O 2.430 0.325 -0.319", "Ge 1.684 -0.687 -1.548", "O 0.316 -1.669 -1.066", "O 1.142 0.196 -2.996", "Si 0.579 -2.799 1.895", "F 3.020 -1.728 -2.042", "F -3.029 -0.199 0.956", "N -0.755 0.700 2.305", "O -2.085 -0.384 -1.219", "O 0.584 2.203 0.327", "O -0.824 1.906 -1.999", "H 1.809 1.048 -0.033", "H 0.413 -2.063 -0.088", "H 1.867 0.669 -3.440", "H 1.830 -3.532 2.353", "H 0.557 -1.749 3.007", "H -0.460 -3.735 2.493", "H -2.615 -0.283 -0.014", "H -0.936 1.236 3.160", "H -0.245 1.295 1.612", "H -1.655 0.386 1.889", "H -0.189 -0.131 2.539", "H -1.774 0.509 -1.517", "H -1.249 -0.916 -1.161", "H 0.882 3.108 0.504", "H 0.045 2.244 -0.501", "H -1.193 2.607 -2.558", "H -0.148 1.441 -2.541"], "saddle 4": ["O 0.608 -1.592 -0.876", "Ge 1.995 -0.558 -1.074", "O 2.411 0.509 0.267", "O 1.796 0.312 -2.621", "Si 0.380 -2.792 1.961", "F 3.460 -1.537 -1.227", "F -3.192 -0.344 0.179", "N -1.340 0.591 2.030", "O -1.712 -0.486 -1.666", "O 0.314 2.241 0.453", "O -0.457 1.887 -2.151", "H 0.522 -2.045 0.170", "H 1.694 1.185 0.402", "H 2.581 0.838 -2.854", "H -0.568 -3.939 2.243", "H 1.637 -3.315 2.623", "H -0.077 -1.829 3.048", "H -2.529 -0.411 -0.661", "H -0.725 1.239 1.486", "H -0.790 -0.211 2.370", "H -2.101 0.241 1.411", "H -1.745 1.085 2.832", "H -1.402 0.425 -1.899", "H -0.878 -0.952 -1.371", "H 0.474 3.164 0.703", "H -0.006 2.260 -0.483", "H -0.712 2.568 -2.792", "H 0.362 1.467 -2.500"], "saddle 5": ["O 1.817 -1.238 -0.634", "Ge 0.972 -0.828 0.894", "O -0.857 -0.903 0.551", "O 1.134 -2.467 1.728", "Si 1.758 0.637 2.593", "F 0.710 1.236 0.052", "F -1.787 -0.488 -1.565", "N -1.673 2.135 -0.608", "O 1.645 2.180 -2.213", "O -2.159 -2.974 1.650", "O 0.584 -0.282 -2.954", "H 1.409 -0.833 -1.437", "H -1.303 -1.700 0.959", "H 0.933 -3.203 1.129", "H 2.890 1.427 2.057", "H 0.644 1.523 3.001", "H 2.219 -0.144 3.770", "H -1.324 -0.710 -0.548", "H -0.708 1.872 -0.261", "H -2.300 2.335 0.178", "H -2.024 1.317 -1.136", "H -1.627 2.956 -1.221", "H 1.162 3.000 -2.396", "H 1.343 1.895 -1.312", "H -2.494 -3.588 0.976", "H -1.531 -3.502 2.169", "H -0.315 -0.305 -2.564", "H 0.881 0.651 -2.859"], "intermediate 3": ["O 0.203 1.859 -0.060", "Ge -0.543 1.131 1.430", "O -1.197 -0.419 0.184", "O 0.494 -0.154 2.195", "Si -2.833 1.486 2.005", "F 0.366 -1.452 -2.886", "F 0.217 2.453 2.532", "N 1.955 0.217 -1.564", "O 0.220 -2.559 -0.509", "O -1.645 0.075 -2.385", "O 2.440 -1.424 0.753", "H 0.628 2.700 0.172", "H -1.456 -0.147 -0.746", "H 0.918 0.219 2.985", "H -3.601 1.613 0.743", "H -3.296 0.301 2.766", "H -2.975 2.713 2.823", "H -0.629 -1.238 0.047", "H 1.376 -0.421 -2.178", "H 1.326 0.894 -1.082", "H 2.658 0.716 -2.115", "H 2.413 -0.354 -0.831", "H 1.095 -2.372 -0.106", "H 1.800 -0.954 1.344", "H -0.903 -0.538 -2.671", "H -2.459 -0.324 -2.727", "H 0.296 -2.240 -1.448", "H 3.130 -1.783 1.331"], "saddle 6": ["O -0.821 1.324 -1.328", "Ge -0.813 1.317 0.435", "O -1.490 -0.254 0.949", "O 0.881 1.721 0.807", "Si -0.632 1.120 3.819", "F -0.245 -2.345 -2.269", "F -1.850 2.671 0.901", "N 1.349 -0.106 -2.543", "O 0.193 -2.152 0.050", "O -2.254 -0.598 -2.496", "O 2.325 -0.598 0.154", "H -1.449 0.649 -1.722", "H -1.426 -0.181 1.946", "H 0.987 1.873 1.767", "H -0.171 0.192 4.929", "H 0.618 2.000 3.760", "H -1.509 2.055 4.631", "H -0.503 -1.536 0.418", "H 2.067 -0.245 -1.815", "H 0.669 0.600 -2.195", "H 0.831 -1.002 -2.664", "H 1.777 0.196 -3.423", "H 1.056 -1.636 0.132", "H 3.069 -0.813 0.738", "H -3.012 -0.912 -1.980", "H -1.582 -1.321 -2.438", "H -0.020 -2.274 -1.043", "H 1.956 0.255 0.479"]}, "notes_on_the_results": {"doubts": ["For saddle 5: a further imaginary mode of 151i cm⁻¹ remained, though it was pushed along that mode and relaxed again."]}, "run_times": ["search by a learned potential (OrbMol-v2) plus a model of solvation (28 atoms): 983 s on 32 vCPUs (AMD EPYC).", "convergence of saddles, with the descents to their ends, by B3LYP-D4 in C-PCM water, in PySCF, 13 runs (28 atoms): 143 to 2,163 s each on 8 vCPUs (AMD EPYC, Intel Xeon).", "relaxation of the lowest candidates by B3LYP-D4 in C-PCM water, in PySCF, 5 runs (28 atoms): 410 to 1,700 s each on 8 vCPUs (AMD EPYC).", "vibrations by B3LYP-D4 in C-PCM water, in PySCF, 12 runs (28 atoms): 554 to 1,243 s each on 32 vCPUs (AMD EPYC, Intel Xeon).", "def2-TZVPD single points in PySCF, in four functionals in SMD water, and in ωB97M-V also in C-PCM and a vacuum, 17 runs (2 to 28 atoms): 11 to 2,324 s each on 4 vCPUs (AMD EPYC, Intel Xeon).", "search by a learned potential (OrbMol-v2) plus a model of solvation, 2 runs (11 to 17 atoms): 84 to 483 s each on 16 vCPUs (AMD EPYC).", "relaxation of the lowest candidates by B3LYP-D4 in C-PCM water, in PySCF, 5 runs (2 to 17 atoms): 12 to 150 s each on 4 vCPUs (AMD EPYC).", "vibrations by B3LYP-D4 in C-PCM water, in PySCF, 4 runs (2 to 11 atoms): 7 to 236 s each on 4 vCPUs (AMD EPYC).", "vibrations by B3LYP-D4 in C-PCM water, in PySCF (17 atoms): 161 s on 16 vCPUs (AMD EPYC).", "search by a learned potential (OrbMol-v2) plus a model of solvation, 3 runs (2 to 8 atoms): 11 to 182 s each on 4 vCPUs (AMD EPYC)."]}